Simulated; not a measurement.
{"material": "VSi₂ on AlSb(001)", "family": "semiconductors under one contact", "design": {"semiconductor": "AlSb", "face": "(001)", "contact": "VSi2"}, "name": "VSi₂ on AlSb(001)", "semiconductor": "AlSb", "semiconductor_face": "(001)", "contact": "VSi2", "contact_structure": "CrSi₂ type", "contact_space_group": "P6_222", "spin": "none, so any magnetic order is left out", "terminating_element": null, "segregated_element": null, "method": "Periodic cells of alternating semiconductor and contact, each with two interfaces and its own orientation of the contact, which takes the strain. The learned potential PET-MAD chose each cell's endings and arrangement. Our DFT code then relaxed all but the semiconductor's middle in r²SCAN (PAW, 480 eV). A barrier joins r²SCAN's Fermi level to the bulk's HSE06 band edges through the electrostatic potential in that middle, with spin–orbit coupling in the valence edge. It and the interface energy are means of the cell's two interfaces. The interface energy is against the bulk semiconductor and the strained contact, whose strain energy is the learned potential's, at the chemical potentials given, and against the pure element for any added atoms. A relaxation has settled once its forces are under 0.12 eV/Å and the next step promises under 0.03 eV, or once they are under 0.35 eV/Å and two steps have gained under 0.03 eV.", "check_against_measurements": {"summary": "The calculated electron barriers were compared with 84 published values, for cleanly laid metals and a few silicides on 16 semiconductors, and their difference between two semiconductors under one contact was 0.42 eV off (root mean square), or 0.38 eV without two partly finished cases. Diamond, SiC, GaN and ZnO were then set aside, as their barriers had been 0.6 to 1.2 eV off in separate checks of changing the contact, and on the other eleven it was 0.30 eV off, against 0.58 eV for predicting none, with barriers that were 0.16 eV too low on average, and nearly 0.4 eV on ZnS, ZnTe and CdTe. The difference between two contacts on one III–V crystal was worse than predicting none, and so was that between two nitrides or other such compounds on Si or Ge. On Ge, counting a later comparison, six of the seven contacts that were calculated under 0.35 eV measure 0.49 to 0.60. The ordered alloys, InAs, GaSb, AlSb, AlP, BP, BAs, BeTe, CdSe, the polar faces of CdS, compound contacts on any of these but Si and Ge, hole barriers, interface energies and the effect of changing the face are unchecked.", "properties": {"electron barrier": {"bar": "missed, with an error in a change of 0.42 eV, against a bar of 0.40 and 1.50 for predicting no change, once two partly finished cases are counted", "least_change_taken_as_resolved": "0.45 eV"}}, "failed": {"a barrier's change between two contacts on one III–V crystal": "an error in a change of 0.22 eV, against a bar of 0.40 and 0.17 for predicting no change", "a barrier's change between two nitrides or other such compounds on Si or Ge": "an error in a change of 0.36 eV, against a bar of 0.40 and 0.26 for predicting no change"}}, "notes": ["every interface is clean and at 0 K; the search lets the outer 3 to 4 Å of each crystal mix, which for a reactive metal can take up most or all of the contact, as that may be only 11 Å thick", "the search is short and can miss the lowest arrangement, and the barriers have no image lowering or band bending", "the k-mesh is shifted to leave out the zone's centre, so states at a band's very edge aren't sampled; a negative barrier means that the Fermi level lies in the band, and its size is rough", "VASP supplied the band edges' small steps from the k-mesh to the true extrema, and the spin–orbit shift"], "electron_barrier_eV": 1.1, "hole_barrier_eV": 0.47, "hse06_band_gap_eV": 1.57, "interface_energy_J_per_m2": 1.79, "values_are": "means over the cells", "cells_without_a_result": 0, "barrier_standard_error_eV": 0.08, "barrier_standard_error_is": "from the 0.14 eV by which such a contact's cells usually scatter", "chemical_potentials_against_the_elements_eV": {"Al": -0.27, "Sb": -0.27, "V": -0.7, "Si": -0.35}, "cells": [{"contact_face": "(10-10)", "contact_strains_percent": [2.3, -2.3], "area_angstrom2": 114.6, "formula": "Al57Sb48Si80V44", "electron_barrier_eV": 1.14, "hole_barrier_eV": 0.43, "interface_energy_J_per_m2": 1.72, "k_mesh": [4, 2, 1], "largest_force_eV_per_angstrom": 0.083, "relaxation_settled": true, "thickest_mixed_layer_angstrom": 0.0, "contact_atoms": 124, "contact_atoms_over_3.6_angstrom_from_the_semiconductors": 76, "structure_from_the_learned_potential": {"lattice_angstrom": [[-4.37, 4.37, 0.0], [-13.11, -13.11, 0.0], [-0.231, -4.299, 39.931]], "species": ["Si", "Si", "Si", "Si", "Si", "Si", "Si", "Si", "V", "V", "V", "V", "Si", "Si", "Si", "Si", "Si", "Si", "Si", "Si", "Si", "Si", "Si", "Si", "V", "V", "V", "V", "V", "V", "V", "V", "Si", "Si", "Si", "Si", "Al", "Al", "Al", "Al", "Al", "Al", "Al", "Sb", "Sb", "Sb", "Sb", "Sb", "Sb", "Al", "Al", "Al", "Al", "Al", "Al", "Sb", "Sb", "Sb", "Sb", "Sb", "Sb", "Al", "Al", "Al", "Al", "Al", "Al", "Sb", "Sb", "Sb", "Sb", "Sb", "Sb", "Al", "Al", "Al", "Al", "Al", "Al", "Sb", "Sb", "Sb", "Sb", "Sb", "Sb", "Al", "Al", "Al", "Al", "Al", "Al", "Sb", "Sb", "Sb", "Sb", "Sb", "Sb", "Al", "Al", "Al", "Al", "Al", "Al", "Sb", "Sb", "Sb", "Sb", "Sb", "Sb", "Al", "Al", "Al", "Al", "Al", "Al", "Sb", "Sb", "Sb", "Sb", "Sb", "Sb", "Al", "Al", "Al", "Al", "Al", "Al", "Sb", "Sb", "Sb", "Sb", "Sb", "Sb", "Al", "Al", "Al", "Al", "Al", "Al", "Al", "Al", "Si", "Si", "Si", "Si", "V", "V", "V", "V", "V", "V", "V", "V", "Si", "Si", "Si", "Si", "Si", "Si", "Si", "Si", "Si", "Si", "Si", "Si", "V", "V", "V", "V", "Si", "Si", "Si", "Si", "Si", "Si", "Si", "Si", "Si", "Si", "Si", "Si", "V", "V", "V", "V", "V", "V", "V", "V", "Si", "Si", "Si", "Si", "Si", "Si", "Si", "Si", "Si", "Si", "Si", "Si", "V", "V", "V", "V", "Si", "Si", "Si", "Si", "Si", "Si", "Si", "Si", "Si", "Si", "Si", "Si", "V", "V", "V", "V", "V", "V", "V", "V", "Si", "Si", "Si", "Si"], "cartesian_positions_angstrom": [[-11.015, -10.221, -15.88], [-7.754, -6.935, -15.847], [-14.122, -10.439, -15.855], [-10.844, -7.154, -15.865], [-4.469, -3.662, -15.785], [-4.279, -0.607, -15.785], [-1.189, -0.385, -15.792], [-7.567, -3.885, -15.774], [-11.497, -4.869, -15.234], [-14.749, -8.14, -15.243], [-4.902, 1.697, -15.176], [-8.224, -1.592, -15.166], [-12.448, -8.723, -14.596], [-12.662, -11.902, -14.555], [-5.931, -2.176, -14.491], [-2.825, -2.103, -14.49], [-9.432, -8.654, -14.541], [-9.211, -5.468, -14.516], [-2.608, 1.125, -14.447], [-6.15, -5.396, -14.42], [-13.126, -6.49, -13.92], [-9.874, -3.275, -13.729], [-16.363, -9.726, -13.732], [-6.559, 0.045, -13.693], [-7.859, -7.062, -13.342], [-14.003, -10.32, -13.339], [-11.054, -10.251, -13.328], [-4.531, -3.702, -13.266], [-4.218, -0.568, -13.263], [-10.855, -7.144, -13.309], [-1.248, -0.434, -13.182], [-7.524, -3.843, -13.169], [-4.806, 1.706, -12.617], [-8.335, -1.61, -12.598], [-11.617, -4.952, -12.654], [-14.596, -8.042, -12.656], [-12.602, -11.925, -11.83], [-5.954, -1.959, -11.722], [-2.799, -2.361, -11.712], [-9.267, -5.612, -11.739], [-2.486, 1.919, -11.535], [-10.665, -2.022, -11.442], [-9.356, -8.492, -11.49], [-12.281, -8.756, -11.36], [-6.431, -4.116, -10.068], [-2.326, -0.26, -10.027], [-6.564, 0.011, -9.947], [-15.794, -9.028, -9.856], [-10.447, -4.146, -9.78], [-12.996, -4.375, -8.901], [-13.397, -8.704, -8.71], [-8.699, 0.005, -8.446], [-4.441, 0.004, -8.432], [-0.318, -0.051, -8.27], [-8.402, -4.338, -8.247], [-13.115, -6.511, -7.138], [-8.7, -6.681, -7.015], [-8.725, -2.121, -6.861], [-4.37, -2.183, -6.924], [-4.385, 2.13, -6.854], [-13.142, -10.832, -7.012], [-10.925, -10.925, -5.408], [-10.925, -6.555, -5.408], [-6.555, -6.555, -5.408], [-6.555, -2.185, -5.408], [-2.185, -2.185, -5.408], [-15.295, -10.925, -5.408], [-10.925, -8.74, -3.863], [-10.925, -4.37, -3.863], [-6.555, -4.37, -3.863], [-6.555, 0.0, -3.863], [-2.185, 0.0, -3.863], [-15.295, -8.74, -3.863], [-13.11, -8.74, -2.318], [-8.74, -8.74, -2.318], [-8.74, -4.37, -2.318], [-4.37, -4.37, -2.318], [-4.37, 0.0, -2.318], [-13.11, -13.11, -2.318], [-13.11, -6.555, -0.772], [-8.74, -6.555, -0.772], [-8.74, -2.185, -0.772], [-4.37, -2.185, -0.772], [-4.37, 2.185, -0.772], [-13.11, -10.925, -0.772], [-15.295, -6.555, 0.772], [-10.925, -6.555, 0.772], [-6.555, -6.555, 0.772], [-6.555, -2.185, 0.772], [-2.185, -2.185, 0.772], [-15.295, -10.925, 0.772], [-10.925, -8.74, 2.318], [-10.925, -4.37, 2.318], [-6.555, -4.37, 2.318], [-6.555, 0.0, 2.318], [-2.185, 0.0, 2.318], [-15.295, -8.74, 2.318], [-13.11, -8.74, 3.863], [-13.11, -4.37, 3.863], [-8.74, -4.37, 3.863], [-4.37, -4.37, 3.863], [-4.37, 0.0, 3.863], [-13.11, -13.11, 3.863], [-13.11, -6.555, 5.408], [-8.74, -6.555, 5.408], [-8.74, -2.185, 5.408], [-4.37, -2.185, 5.408], [-4.37, 2.185, 5.408], [-13.11, -10.925, 5.408], [-10.932, -11.041, 6.876], [-10.904, -6.505, 6.897], [-6.538, -6.507, 7.072], [-6.57, -2.192, 7.065], [-2.204, -2.221, 6.953], [-15.299, -10.937, 6.876], [-10.993, -8.789, 8.221], [-2.139, 0.023, 8.398], [-15.341, -8.822, 8.443], [-10.725, -4.413, 8.545], [-6.644, 0.053, 8.647], [-6.595, -4.313, 8.81], [-13.147, -4.677, 9.58], [-4.292, 0.351, 9.881], [-13.072, -8.963, 9.843], [-13.133, -13.008, 10.017], [-4.399, -3.991, 10.368], [-8.771, -4.41, 10.572], [-13.504, -6.753, 11.101], [-8.566, -7.028, 11.139], [-4.108, -1.599, 11.563], [-13.134, -10.913, 11.627], [-4.154, 2.38, 11.658], [-8.86, -0.739, 13.026], [-9.046, -3.695, 13.214], [-10.06, -7.463, 13.259], [-15.295, -6.985, 13.218], [-1.919, -1.76, 13.261], [-11.875, -3.745, 13.355], [-15.177, -10.17, 13.338], [-12.449, -6.695, 13.467], [-5.68, -0.436, 13.509], [-11.771, -9.104, 14.293], [-1.878, 0.574, 14.305], [-5.233, -2.813, 14.346], [-8.319, -5.851, 14.404], [-4.117, 1.352, 14.865], [-17.081, -8.76, 14.931], [-10.625, -5.254, 14.982], [-10.472, -2.167, 15.006], [-7.395, -1.98, 15.01], [-13.89, -5.341, 15.009], [-7.312, 0.998, 15.008], [-13.988, -8.466, 15.001], [-3.554, -1.017, 15.402], [-13.378, -10.82, 15.427], [-6.793, -4.274, 15.617], [-10.054, -7.479, 15.781], [-5.665, 2.726, 16.141], [-12.154, -3.788, 16.21], [-12.355, -6.836, 16.204], [-15.514, -7.044, 16.188], [-15.581, -10.166, 16.18], [-9.008, -3.612, 16.231], [-5.752, -0.354, 16.241], [-8.913, -0.564, 16.278], [-1.888, 0.648, 16.869], [-11.716, -9.127, 16.905], [-5.146, -2.638, 16.933], [-8.418, -5.885, 16.97], [-17.069, -8.709, 17.478], [-4.173, 1.295, 17.486], [-14.034, -8.518, 17.508], [-10.73, -5.254, 17.554], [-7.215, 1.118, 17.536], [-10.487, -2.167, 17.563], [-13.788, -5.395, 17.542], [-7.432, -2.003, 17.571], [-6.779, -4.265, 18.2], [-10.069, -7.512, 18.254], [-13.364, -10.8, 18.109], [-3.514, -0.98, 18.117], [-9.054, -3.624, 18.901], [-12.354, -6.876, 18.868], [-15.633, -10.176, 18.835], [-5.775, -0.35, 18.87], [-8.88, -0.527, 18.894], [-12.16, -3.786, 18.892], [-15.466, -7.051, 18.847], [-5.613, 2.759, 18.833], [-5.142, -2.618, 19.55], [-8.421, -5.886, 19.583], [-11.726, -9.157, 19.523], [-1.881, 0.661, 19.499], [-7.401, -1.964, 20.209], [-10.686, -5.225, 20.21], [-13.98, -8.503, 20.154], [-4.138, 1.312, 20.152], [-10.534, -2.176, 20.214], [-13.831, -5.439, 20.186], [-17.105, -8.724, 20.145], [-7.258, 1.098, 20.189], [-6.787, -4.254, 20.856], [-10.074, -7.52, 20.843], [-13.358, -10.802, 20.786], [-3.515, -0.976, 20.811], [-8.862, -0.502, 21.484], [-12.151, -3.773, 21.486], [-15.438, -7.048, 21.431], [-5.59, 2.776, 21.433], [-9.079, -3.632, 21.494], [-12.374, -6.903, 21.452], [-15.648, -10.189, 21.419], [-5.798, -0.357, 21.472], [-8.433, -5.887, 22.149], [-11.715, -9.158, 22.094], [-1.882, 0.662, 22.077], [-5.147, -2.616, 22.13], [-10.709, -5.252, 22.804], [-13.992, -8.534, 22.739], [-4.15, 1.289, 22.752], [-7.418, -1.982, 22.799], [-10.532, -2.151, 22.804], [-13.819, -5.417, 22.767], [-17.088, -8.703, 22.732], [-7.247, 1.124, 22.788], [-6.789, -4.25, 23.536], [-10.072, -7.524, 23.515], [-13.35, -10.804, 23.441], [-3.517, -0.971, 23.501]]}, "structure_relaxed_in_r2scan": {"lattice_angstrom": [[-4.37, 4.37, 0.0], [-13.11, -13.11, 0.0], [-0.224, -4.292, 39.953]], "species": ["Si", "Si", "Si", "Si", "Si", "Si", "Si", "Si", "V", "V", "V", "V", "Si", "Si", "Si", "Si", "Si", "Si", "Si", "Si", "Si", "Si", "Si", "Si", "V", "V", "V", "V", "V", "V", "V", "V", "Si", "Si", "Si", "Si", "Al", "Al", "Al", "Al", "Al", "Al", "Al", "Sb", "Sb", "Sb", "Sb", "Sb", "Sb", "Al", "Al", "Al", "Al", "Al", "Al", "Sb", "Sb", "Sb", "Sb", "Sb", "Sb", "Al", "Al", "Al", "Al", "Al", "Al", "Sb", "Sb", "Sb", "Sb", "Sb", "Sb", "Al", "Al", "Al", "Al", "Al", "Al", "Sb", "Sb", "Sb", "Sb", "Sb", "Sb", "Al", "Al", "Al", "Al", "Al", "Al", "Sb", "Sb", "Sb", "Sb", "Sb", "Sb", "Al", "Al", "Al", "Al", "Al", "Al", "Sb", "Sb", "Sb", "Sb", "Sb", "Sb", "Al", "Al", "Al", "Al", "Al", "Al", "Sb", "Sb", "Sb", "Sb", "Sb", "Sb", "Al", "Al", "Al", "Al", "Al", "Al", "Sb", "Sb", "Sb", "Sb", "Sb", "Sb", "Al", "Al", "Al", "Al", "Al", "Al", "Al", "Al", "Si", "Si", "Si", "Si", "V", "V", "V", "V", "V", "V", "V", "V", "Si", "Si", "Si", "Si", "Si", "Si", "Si", "Si", "Si", "Si", "Si", "Si", "V", "V", "V", "V", "Si", "Si", "Si", "Si", "Si", "Si", "Si", "Si", "Si", "Si", "Si", "Si", "V", "V", "V", "V", "V", "V", "V", "V", "Si", "Si", "Si", "Si", "Si", "Si", "Si", "Si", "Si", "Si", "Si", "Si", "V", "V", "V", "V", "Si", "Si", "Si", "Si", "Si", "Si", "Si", "Si", "Si", "Si", "Si", "Si", "V", "V", "V", "V", "V", "V", "V", "V", "Si", "Si", "Si", "Si"], "cartesian_positions_angstrom": [[-11.023, -10.239, -15.888], [-7.751, -6.939, -15.854], [-14.13, -10.452, -15.864], [-10.854, -7.154, -15.878], [-4.465, -3.667, -15.79], [-4.288, -0.624, -15.793], [-1.182, -0.396, -15.802], [-7.582, -3.902, -15.79], [-11.504, -4.87, -15.257], [-14.753, -8.157, -15.26], [-4.907, 1.679, -15.192], [-8.219, -1.603, -15.184], [-12.429, -8.702, -14.618], [-12.679, -11.934, -14.566], [-5.917, -2.168, -14.496], [-2.836, -2.125, -14.499], [-9.452, -8.681, -14.563], [-9.21, -5.471, -14.539], [-2.591, 1.138, -14.478], [-6.165, -5.437, -14.468], [-13.127, -6.496, -13.909], [-9.874, -3.305, -13.734], [-16.373, -9.74, -13.749], [-6.566, 0.033, -13.715], [-7.868, -7.081, -13.366], [-13.989, -10.31, -13.364], [-11.081, -10.267, -13.349], [-4.559, -3.729, -13.276], [-4.197, -0.571, -13.272], [-10.835, -7.151, -13.329], [-1.261, -0.443, -13.202], [-7.502, -3.868, -13.188], [-4.828, 1.69, -12.608], [-8.308, -1.626, -12.593], [-11.606, -4.961, -12.617], [-14.641, -8.059, -12.645], [-12.634, -11.961, -11.826], [-5.96, -1.974, -11.696], [-2.806, -2.369, -11.696], [-9.268, -5.566, -11.761], [-2.489, 1.848, -11.56], [-10.642, -1.851, -11.516], [-9.334, -8.447, -11.436], [-12.279, -8.763, -11.384], [-6.437, -4.059, -9.988], [-2.324, -0.289, -9.995], [-6.558, 0.014, -9.949], [-15.758, -9.076, -9.887], [-10.487, -4.044, -9.85], [-13.008, -4.343, -8.866], [-13.377, -8.72, -8.718], [-8.681, 0.005, -8.426], [-4.443, -0.002, -8.419], [-0.279, -0.066, -8.278], [-8.472, -4.314, -8.259], [-13.108, -6.512, -7.143], [-8.704, -6.655, -7.008], [-8.73, -2.119, -6.845], [-4.369, -2.184, -6.904], [-4.382, 2.126, -6.845], [-13.142, -10.846, -7.008], [-10.925, -10.925, -5.408], [-10.925, -6.555, -5.408], [-6.555, -6.555, -5.408], [-6.555, -2.185, -5.408], [-2.185, -2.185, -5.408], [-15.295, -10.925, -5.408], [-10.925, -8.74, -3.863], [-10.925, -4.37, -3.863], [-6.555, -4.37, -3.863], [-6.555, 0.0, -3.863], [-2.185, 0.0, -3.863], [-15.295, -8.74, -3.863], [-13.11, -8.74, -2.318], [-8.74, -8.74, -2.318], [-8.74, -4.37, -2.318], [-4.37, -4.37, -2.318], [-4.37, 0.0, -2.318], [-13.11, -13.11, -2.318], [-13.11, -6.555, -0.772], [-8.74, -6.555, -0.772], [-8.74, -2.185, -0.772], [-4.37, -2.185, -0.772], [-4.37, 2.185, -0.772], [-13.11, -10.925, -0.772], [-15.295, -6.555, 0.772], [-10.925, -6.555, 0.772], [-6.555, -6.555, 0.772], [-6.555, -2.185, 0.772], [-2.185, -2.185, 0.772], [-15.295, -10.925, 0.772], [-10.925, -8.74, 2.318], [-10.925, -4.37, 2.318], [-6.555, -4.37, 2.318], [-6.555, 0.0, 2.318], [-2.185, 0.0, 2.318], [-15.295, -8.74, 2.318], [-13.11, -8.74, 3.863], [-13.11, -4.37, 3.863], [-8.74, -4.37, 3.863], [-4.37, -4.37, 3.863], [-4.37, 0.0, 3.863], [-13.11, -13.11, 3.863], [-13.11, -6.555, 5.408], [-8.74, -6.555, 5.408], [-8.74, -2.185, 5.408], [-4.37, -2.185, 5.408], [-4.37, 2.185, 5.408], [-13.11, -10.925, 5.408], [-10.933, -11.017, 6.87], [-10.906, -6.5, 6.896], [-6.541, -6.511, 7.068], [-6.562, -2.192, 7.066], [-2.204, -2.217, 6.951], [-15.298, -10.932, 6.868], [-10.995, -8.776, 8.23], [-2.145, 0.029, 8.38], [-15.346, -8.81, 8.418], [-10.73, -4.413, 8.546], [-6.642, 0.056, 8.633], [-6.597, -4.322, 8.803], [-13.155, -4.649, 9.588], [-4.29, 0.333, 9.877], [-13.088, -8.952, 9.831], [-13.141, -12.99, 9.993], [-4.387, -4.006, 10.37], [-8.767, -4.371, 10.568], [-13.519, -6.738, 11.099], [-8.574, -6.99, 11.152], [-4.073, -1.62, 11.561], [-13.155, -10.902, 11.62], [-4.147, 2.394, 11.6], [-8.879, -0.705, 13.06], [-9.002, -3.696, 13.227], [-10.051, -7.479, 13.261], [-15.315, -6.992, 13.205], [-1.889, -1.768, 13.253], [-11.831, -3.732, 13.316], [-15.21, -10.179, 13.314], [-12.431, -6.688, 13.444], [-5.664, -0.412, 13.493], [-11.784, -9.114, 14.277], [-1.864, 0.591, 14.298], [-5.219, -2.754, 14.339], [-8.315, -5.865, 14.405], [-4.12, 1.358, 14.88], [-17.073, -8.788, 14.94], [-10.617, -5.255, 14.989], [-10.463, -2.174, 15.01], [-7.401, -1.958, 15.022], [-13.888, -5.353, 15.008], [-7.325, 0.992, 15.036], [-14.008, -8.46, 15.002], [-3.549, -1.008, 15.416], [-13.381, -10.822, 15.454], [-6.79, -4.262, 15.6], [-10.05, -7.484, 15.794], [-5.693, 2.701, 16.162], [-12.158, -3.796, 16.215], [-12.341, -6.827, 16.204], [-15.524, -7.054, 16.201], [-15.579, -10.174, 16.194], [-8.995, -3.604, 16.238], [-5.737, -0.349, 16.244], [-8.942, -0.578, 16.296], [-1.88, 0.642, 16.882], [-11.723, -9.129, 16.899], [-5.14, -2.638, 16.948], [-8.424, -5.886, 16.986], [-17.059, -8.703, 17.486], [-4.178, 1.278, 17.486], [-14.038, -8.538, 17.503], [-10.735, -5.266, 17.55], [-7.211, 1.121, 17.539], [-10.494, -2.16, 17.56], [-13.786, -5.38, 17.536], [-7.434, -2.008, 17.567], [-6.781, -4.265, 18.188], [-10.071, -7.509, 18.257], [-13.362, -10.806, 18.106], [-3.508, -0.982, 18.121], [-9.053, -3.625, 18.896], [-12.355, -6.883, 18.865], [-15.631, -10.182, 18.832], [-5.769, -0.354, 18.876], [-8.881, -0.523, 18.891], [-12.164, -3.789, 18.884], [-15.458, -7.052, 18.844], [-5.604, 2.758, 18.834], [-5.141, -2.623, 19.567], [-8.422, -5.889, 19.592], [-11.723, -9.158, 19.532], [-1.879, 0.657, 19.509], [-7.392, -1.961, 20.215], [-10.681, -5.222, 20.215], [-13.969, -8.502, 20.162], [-4.128, 1.311, 20.16], [-10.54, -2.184, 20.219], [-13.838, -5.446, 20.188], [-17.111, -8.733, 20.154], [-7.263, 1.087, 20.195], [-6.785, -4.256, 20.862], [-10.075, -7.522, 20.848], [-13.353, -10.803, 20.788], [-3.508, -0.982, 20.818], [-8.855, -0.497, 21.49], [-12.148, -3.765, 21.489], [-15.428, -7.043, 21.437], [-5.579, 2.778, 21.441], [-9.083, -3.642, 21.497], [-12.38, -6.912, 21.456], [-15.65, -10.2, 21.427], [-5.801, -0.368, 21.478], [-8.432, -5.89, 22.145], [-11.714, -9.159, 22.082], [-1.876, 0.658, 22.07], [-5.142, -2.618, 22.128], [-10.7, -5.25, 22.814], [-13.988, -8.541, 22.755], [-4.146, 1.282, 22.761], [-7.411, -1.985, 22.813], [-10.534, -2.157, 22.816], [-13.815, -5.414, 22.775], [-17.085, -8.699, 22.747], [-7.246, 1.117, 22.805], [-6.786, -4.254, 23.554], [-10.072, -7.526, 23.527], [-13.349, -10.805, 23.465], [-3.512, -0.978, 23.512]]}}, {"contact_face": "(10-10)", "contact_strains_percent": [2.3, -2.3], "area_angstrom2": 114.6, "formula": "Al55Sb48Si68V34", "electron_barrier_eV": 0.97, "hole_barrier_eV": 0.6, "interface_energy_J_per_m2": 1.86, "k_mesh": [4, 2, 1], "largest_force_eV_per_angstrom": 0.074, "relaxation_settled": true, "thickest_mixed_layer_angstrom": 0.2, "contact_atoms": 102, "contact_atoms_over_3.6_angstrom_from_the_semiconductors": 57, "structure_from_the_learned_potential": {"lattice_angstrom": [[4.37, 4.37, 0.0], [-13.11, 13.11, 0.0], [0.187, -1.373, 37.734]], "species": ["V", "V", "V", "V", "Si", "Si", "Si", "Si", "Si", "Si", "Si", "Si", "Si", "Si", "Si", "Si", "V", "V", "V", "V", "V", "V", "V", "V", "Si", "Si", "Si", "Si", "Si", "Si", "Si", "Si", "Al", "Al", "Al", "Al", "Al", "Al", "Al", "Sb", "Sb", "Sb", "Sb", "Sb", "Sb", "Al", "Al", "Al", "Al", "Al", "Al", "Sb", "Sb", "Sb", "Sb", "Sb", "Sb", "Al", "Al", "Al", "Al", "Al", "Al", "Sb", "Sb", "Sb", "Sb", "Sb", "Sb", "Al", "Al", "Al", "Al", "Al", "Al", "Sb", "Sb", "Sb", "Sb", "Sb", "Sb", "Al", "Al", "Al", "Al", "Al", "Al", "Sb", "Sb", "Sb", "Sb", "Sb", "Sb", "Al", "Al", "Al", "Al", "Al", "Al", "Sb", "Sb", "Sb", "Sb", "Sb", "Sb", "Al", "Al", "Al", "Al", "Al", "Al", "Sb", "Sb", "Sb", "Sb", "Sb", "Sb", "Al", "Al", "Al", "Al", "Al", "Al", "Sb", "Sb", "Sb", "Sb", "Sb", "Sb", "Al", "Al", "Al", "Al", "Al", "Si", "Si", "Al", "V", "V", "Si", "Si", "Si", "Si", "Si", "Si", "Si", "Si", "Si", "Si", "V", "V", "V", "V", "V", "V", "V", "V", "Si", "Si", "Si", "Si", "Si", "Si", "Si", "Si", "Si", "Si", "Si", "Si", "V", "V", "V", "V", "Si", "Si", "Si", "Si", "Si", "Si", "Si", "Si", "Si", "Si", "Si", "Si", "V", "V", "V", "V", "V", "V", "V", "V", "Si", "Si", "Si", "Si", "Si", "Si", "Si", "Si", "Si", "Si", "Si", "Si"], "cartesian_positions_angstrom": [[-4.985, 8.499, -15.871], [-1.699, 5.27, -15.85], [1.603, 2.001, -15.8], [-8.24, 11.809, -15.823], [-12.098, 12.79, -15.229], [-4.398, 10.792, -15.231], [-1.079, 7.56, -15.192], [2.181, 4.295, -15.19], [-8.848, 9.496, -15.22], [-2.271, 2.979, -15.155], [-7.627, 14.104, -15.155], [-5.612, 6.228, -15.089], [-3.339, 6.884, -14.618], [-6.636, 10.147, -14.447], [-0.061, 3.63, -14.329], [-9.905, 13.534, -14.396], [-10.464, 11.193, -14.006], [-7.257, 7.85, -13.964], [-0.635, 1.298, -13.919], [0.568, 5.932, -13.907], [-3.923, 4.614, -13.913], [-5.959, 12.428, -13.942], [-2.738, 9.144, -13.866], [-9.231, 15.815, -13.791], [-4.996, 8.481, -13.296], [-1.669, 5.278, -13.259], [1.545, 2.033, -13.224], [-8.276, 11.949, -13.216], [-11.815, 12.726, -12.607], [-4.36, 10.836, -12.635], [-1.013, 7.599, -12.608], [2.081, 4.54, -12.518], [-8.82, 9.593, -12.52], [-2.189, 2.938, -12.346], [-7.492, 14.201, -12.33], [-3.377, 6.712, -11.934], [-6.093, 6.595, -11.81], [-6.55, 10.963, -11.464], [-9.943, 15.364, -11.242], [-2.126, 8.728, -10.2], [-10.914, 13.109, -10.11], [-2.184, 4.493, -10.132], [-6.551, 8.662, -10.032], [-6.597, 13.168, -9.948], [2.242, 4.428, -9.925], [-4.325, 4.302, -8.557], [-0.055, 4.361, -8.546], [-4.333, 8.73, -8.531], [-13.014, 13.221, -8.481], [-8.718, 8.751, -8.489], [-8.764, 13.068, -8.449], [-8.74, 10.905, -6.922], [-8.752, 15.329, -6.985], [-4.364, 6.519, -7.001], [-4.365, 10.914, -6.973], [0.001, 2.242, -6.919], [0.0, 6.531, -6.966], [-2.185, 10.925, -5.408], [-6.555, 10.925, -5.408], [2.185, 6.555, -5.408], [-2.185, 6.555, -5.408], [-6.555, 15.295, -5.408], [2.185, 2.185, -5.408], [-6.555, 8.74, -3.863], [-6.555, 13.11, -3.863], [-2.185, 4.37, -3.863], [-2.185, 8.74, -3.863], [-10.925, 13.11, -3.863], [2.185, 4.37, -3.863], [0.0, 8.74, -2.318], [-4.37, 8.74, -2.318], [-8.74, 17.48, -2.318], [0.0, 4.37, -2.318], [-4.37, 13.11, -2.318], [-8.74, 13.11, -2.318], [-4.37, 6.555, -0.772], [-4.37, 10.925, -0.772], [0.0, 2.185, -0.772], [0.0, 6.555, -0.772], [-8.74, 10.925, -0.772], [-8.74, 15.295, -0.772], [2.185, 6.555, 0.772], [-2.185, 6.555, 0.772], [-6.555, 15.295, 0.772], [2.185, 2.185, 0.772], [-2.185, 10.925, 0.772], [-6.555, 10.925, 0.772], [-2.185, 4.37, 2.318], [-2.185, 8.74, 2.318], [-10.925, 13.11, 2.318], [2.185, 4.37, 2.318], [-6.555, 8.74, 2.318], [-6.555, 13.11, 2.318], [-8.74, 17.48, 3.863], [0.0, 4.37, 3.863], [-4.37, 13.11, 3.863], [-8.74, 13.11, 3.863], [0.0, 8.74, 3.863], [-4.37, 8.74, 3.863], [0.0, 2.185, 5.408], [0.0, 6.555, 5.408], [-8.74, 10.925, 5.408], [-8.74, 15.295, 5.408], [-4.37, 6.555, 5.408], [-4.37, 10.925, 5.408], [-6.557, 15.329, 6.948], [2.189, 2.205, 6.985], [-2.19, 10.895, 6.91], [-6.558, 10.981, 6.918], [2.181, 6.506, 6.97], [-2.18, 6.516, 6.956], [-6.584, 8.754, 8.368], [-2.148, 8.73, 8.472], [-6.628, 13.151, 8.507], [-2.214, 4.319, 8.52], [-10.88, 13.114, 8.54], [2.188, 4.362, 8.604], [-4.408, 8.71, 9.867], [-8.748, 8.84, 9.906], [-13.044, 13.141, 10.113], [-0.067, 4.297, 10.113], [-0.011, 8.72, 10.1], [-8.747, 13.102, 10.182], [-4.295, 10.952, 11.246], [-4.418, 6.654, 11.581], [-0.29, 6.542, 11.648], [-8.601, 10.856, 11.656], [0.242, 2.138, 11.706], [-8.455, 15.318, 11.714], [2.159, 5.956, 12.421], [-2.414, 10.41, 13.025], [-2.362, 7.643, 13.21], [-5.947, 10.899, 13.256], [-6.475, 15.17, 13.528], [1.812, 4.026, 13.968], [-9.522, 15.688, 14.08], [-11.343, 13.698, 14.211], [-8.189, 10.48, 14.199], [-4.757, 7.082, 14.215], [-4.453, 12.597, 14.634], [-7.43, 12.755, 14.673], [-4.059, 9.314, 14.666], [-1.004, 9.163, 14.716], [2.208, 6.264, 14.848], [-0.827, 5.951, 14.848], [-6.459, 8.792, 15.05], [-3.154, 5.457, 15.293], [-9.668, 12.082, 15.392], [0.162, 2.322, 15.439], [-2.643, 10.85, 15.908], [3.833, 4.422, 15.974], [-5.805, 11.085, 15.954], [-2.496, 7.724, 16.003], [-5.955, 14.156, 16.014], [-9.079, 14.34, 16.044], [0.756, 4.558, 16.103], [0.565, 7.582, 16.106], [-1.522, 3.894, 16.639], [-8.046, 10.42, 16.711], [-4.791, 7.141, 16.723], [-11.361, 13.734, 16.782], [-7.598, 15.815, 17.218], [2.427, 2.892, 17.26], [-4.33, 12.519, 17.274], [-4.144, 9.432, 17.278], [-7.43, 12.704, 17.32], [-1.074, 9.236, 17.338], [2.219, 6.016, 17.406], [-0.851, 6.12, 17.422], [-3.157, 5.509, 17.985], [-6.427, 8.785, 17.952], [-9.714, 12.078, 17.99], [0.149, 2.255, 18.023], [-2.555, 7.811, 18.607], [-5.812, 11.085, 18.569], [-9.082, 14.395, 18.598], [0.769, 4.535, 18.663], [0.603, 7.601, 18.648], [-2.676, 10.866, 18.572], [-5.943, 14.139, 18.595], [3.9, 4.317, 18.601], [-4.802, 7.149, 19.258], [-8.063, 10.428, 19.273], [-11.334, 13.726, 19.299], [-1.5, 3.886, 19.263], [-1.067, 9.245, 19.933], [-4.325, 12.518, 19.902], [-7.596, 15.812, 19.928], [2.248, 5.989, 19.966], [-4.162, 9.424, 19.892], [-7.436, 12.704, 19.927], [2.416, 2.894, 19.944], [-0.877, 6.16, 19.959], [-3.157, 5.522, 20.598], [-6.43, 8.783, 20.627], [-9.702, 12.082, 20.658], [0.146, 2.26, 20.676], [-2.716, 10.876, 21.235], [-5.982, 14.173, 21.232], [3.867, 4.36, 21.272], [0.57, 7.639, 21.277], [-2.496, 7.779, 21.277], [-5.774, 11.053, 21.236], [-9.045, 14.348, 21.266], [0.794, 4.528, 21.285]]}, "structure_relaxed_in_r2scan": {"lattice_angstrom": [[4.37, 4.37, 0.0], [-13.11, 13.11, 0.0], [0.194, -1.357, 37.758]], "species": ["V", "V", "V", "V", "Si", "Si", "Si", "Si", "Si", "Si", "Si", "Si", "Si", "Si", "Si", "Si", "V", "V", "V", "V", "V", "V", "V", "V", "Si", "Si", "Si", "Si", "Si", "Si", "Si", "Si", "Al", "Al", "Al", "Al", "Al", "Al", "Al", "Sb", "Sb", "Sb", "Sb", "Sb", "Sb", "Al", "Al", "Al", "Al", "Al", "Al", "Sb", "Sb", "Sb", "Sb", "Sb", "Sb", "Al", "Al", "Al", "Al", "Al", "Al", "Sb", "Sb", "Sb", "Sb", "Sb", "Sb", "Al", "Al", "Al", "Al", "Al", "Al", "Sb", "Sb", "Sb", "Sb", "Sb", "Sb", "Al", "Al", "Al", "Al", "Al", "Al", "Sb", "Sb", "Sb", "Sb", "Sb", "Sb", "Al", "Al", "Al", "Al", "Al", "Al", "Sb", "Sb", "Sb", "Sb", "Sb", "Sb", "Al", "Al", "Al", "Al", "Al", "Al", "Sb", "Sb", "Sb", "Sb", "Sb", "Sb", "Al", "Al", "Al", "Al", "Al", "Al", "Sb", "Sb", "Sb", "Sb", "Sb", "Sb", "Al", "Al", "Al", "Al", "Al", "Si", "Si", "Al", "V", "V", "Si", "Si", "Si", "Si", "Si", "Si", "Si", "Si", "Si", "Si", "V", "V", "V", "V", "V", "V", "V", "V", "Si", "Si", "Si", "Si", "Si", "Si", "Si", "Si", "Si", "Si", "Si", "Si", "V", "V", "V", "V", "Si", "Si", "Si", "Si", "Si", "Si", "Si", "Si", "Si", "Si", "Si", "Si", "V", "V", "V", "V", "V", "V", "V", "V", "Si", "Si", "Si", "Si", "Si", "Si", "Si", "Si", "Si", "Si", "Si", "Si"], "cartesian_positions_angstrom": [[-4.972, 8.471, -15.904], [-1.704, 5.252, -15.869], [1.617, 1.99, -15.822], [-8.225, 11.791, -15.811], [-12.061, 12.771, -15.246], [-4.39, 10.764, -15.259], [-1.12, 7.548, -15.22], [2.175, 4.291, -15.195], [-8.83, 9.473, -15.248], [-2.234, 2.949, -15.178], [-7.601, 14.091, -15.176], [-5.614, 6.198, -15.131], [-3.372, 6.847, -14.658], [-6.599, 10.094, -14.563], [-0.036, 3.616, -14.358], [-9.873, 13.527, -14.45], [-10.445, 11.178, -14.02], [-7.28, 7.829, -13.96], [-0.591, 1.245, -13.915], [0.554, 5.959, -13.925], [-3.898, 4.54, -13.941], [-5.936, 12.392, -13.969], [-2.765, 9.111, -13.916], [-9.203, 15.833, -13.784], [-5.016, 8.447, -13.292], [-1.674, 5.26, -13.281], [1.597, 2.016, -13.249], [-8.255, 11.946, -13.185], [-11.789, 12.718, -12.6], [-4.378, 10.792, -12.669], [-1.074, 7.616, -12.618], [2.06, 4.598, -12.517], [-8.823, 9.592, -12.555], [-2.07, 2.897, -12.344], [-7.457, 14.201, -12.329], [-3.42, 6.634, -11.962], [-6.161, 6.646, -11.76], [-6.532, 10.982, -11.474], [-9.91, 15.38, -11.23], [-2.12, 8.736, -10.194], [-10.919, 13.14, -10.095], [-2.203, 4.444, -10.136], [-6.581, 8.687, -10.002], [-6.618, 13.177, -9.936], [2.213, 4.43, -9.932], [-4.336, 4.316, -8.532], [-0.082, 4.362, -8.531], [-4.329, 8.738, -8.53], [-13.037, 13.24, -8.487], [-8.749, 8.76, -8.458], [-8.781, 13.072, -8.438], [-8.745, 10.915, -6.905], [-8.754, 15.342, -6.981], [-4.364, 6.534, -6.988], [-4.364, 10.915, -6.962], [0.002, 2.242, -6.906], [-0.001, 6.532, -6.954], [-2.185, 10.925, -5.408], [-6.555, 10.925, -5.408], [2.185, 6.555, -5.408], [-2.185, 6.555, -5.408], [-6.555, 15.295, -5.408], [2.185, 2.185, -5.408], [-6.555, 8.74, -3.863], [-6.555, 13.11, -3.863], [-2.185, 4.37, -3.863], [-2.185, 8.74, -3.863], [-10.925, 13.11, -3.863], [2.185, 4.37, -3.863], [0.0, 8.74, -2.318], [-4.37, 8.74, -2.318], [-8.74, 17.48, -2.318], [0.0, 4.37, -2.318], [-4.37, 13.11, -2.318], [-8.74, 13.11, -2.318], [-4.37, 6.555, -0.772], [-4.37, 10.925, -0.772], [0.0, 2.185, -0.772], [0.0, 6.555, -0.772], [-8.74, 10.925, -0.772], [-8.74, 15.295, -0.772], [2.185, 6.555, 0.772], [-2.185, 6.555, 0.772], [-6.555, 15.295, 0.772], [2.185, 2.185, 0.772], [-2.185, 10.925, 0.772], [-6.555, 10.925, 0.772], [-2.185, 4.37, 2.318], [-2.185, 8.74, 2.318], [-10.925, 13.11, 2.318], [2.185, 4.37, 2.318], [-6.555, 8.74, 2.318], [-6.555, 13.11, 2.318], [-8.74, 17.48, 3.863], [0.0, 4.37, 3.863], [-4.37, 13.11, 3.863], [-8.74, 13.11, 3.863], [0.0, 8.74, 3.863], [-4.37, 8.74, 3.863], [0.0, 2.185, 5.408], [0.0, 6.555, 5.408], [-8.74, 10.925, 5.408], [-8.74, 15.295, 5.408], [-4.37, 6.555, 5.408], [-4.37, 10.925, 5.408], [-6.56, 15.319, 6.954], [2.186, 2.196, 6.985], [-2.188, 10.912, 6.918], [-6.557, 10.97, 6.923], [2.178, 6.511, 6.967], [-2.181, 6.53, 6.95], [-6.582, 8.758, 8.392], [-2.163, 8.735, 8.465], [-6.641, 13.136, 8.496], [-2.25, 4.336, 8.496], [-10.892, 13.109, 8.531], [2.156, 4.366, 8.586], [-4.401, 8.74, 9.898], [-8.769, 8.85, 9.903], [-13.068, 13.152, 10.085], [-0.118, 4.288, 10.084], [-0.035, 8.738, 10.107], [-8.759, 13.09, 10.192], [-4.291, 10.984, 11.271], [-4.415, 6.663, 11.582], [-0.322, 6.534, 11.644], [-8.694, 10.847, 11.655], [0.216, 2.158, 11.674], [-8.456, 15.331, 11.69], [2.143, 6.02, 12.436], [-2.424, 10.487, 13.056], [-2.363, 7.712, 13.188], [-5.975, 10.858, 13.25], [-6.565, 15.254, 13.588], [1.816, 4.021, 13.947], [-9.517, 15.668, 14.072], [-11.306, 13.737, 14.174], [-8.205, 10.451, 14.175], [-4.704, 7.096, 14.237], [-4.446, 12.556, 14.643], [-7.436, 12.73, 14.687], [-4.054, 9.33, 14.692], [-0.988, 9.179, 14.717], [2.251, 6.239, 14.864], [-0.786, 5.943, 14.824], [-6.452, 8.787, 14.942], [-3.112, 5.424, 15.312], [-9.672, 12.091, 15.39], [0.18, 2.325, 15.482], [-2.614, 10.87, 15.906], [3.845, 4.403, 15.952], [-5.791, 11.047, 15.956], [-2.486, 7.696, 15.965], [-5.942, 14.156, 16.0], [-9.044, 14.327, 16.069], [0.785, 4.564, 16.096], [0.593, 7.555, 16.096], [-1.509, 3.876, 16.698], [-8.032, 10.406, 16.706], [-4.772, 7.142, 16.738], [-11.332, 13.73, 16.796], [-7.577, 15.826, 17.241], [2.453, 2.872, 17.273], [-4.323, 12.53, 17.274], [-4.122, 9.419, 17.277], [-7.391, 12.665, 17.33], [-1.058, 9.235, 17.317], [2.238, 6.014, 17.418], [-0.841, 6.102, 17.394], [-3.142, 5.506, 17.997], [-6.407, 8.787, 17.954], [-9.684, 12.076, 18.004], [0.167, 2.237, 18.056], [-2.546, 7.81, 18.593], [-5.797, 11.087, 18.581], [-9.069, 14.399, 18.604], [0.766, 4.537, 18.655], [0.62, 7.584, 18.629], [-2.653, 10.852, 18.563], [-5.912, 14.128, 18.589], [3.933, 4.296, 18.6], [-4.782, 7.136, 19.251], [-8.04, 10.42, 19.262], [-11.309, 13.718, 19.312], [-1.496, 3.876, 19.274], [-1.056, 9.232, 19.924], [-4.31, 12.509, 19.907], [-7.573, 15.809, 19.945], [2.268, 5.972, 19.978], [-4.152, 9.42, 19.889], [-7.415, 12.712, 19.932], [2.43, 2.9, 19.946], [-0.866, 6.142, 19.962], [-3.156, 5.513, 20.6], [-6.416, 8.774, 20.625], [-9.671, 12.079, 20.667], [0.168, 2.244, 20.678], [-2.706, 10.877, 21.243], [-5.958, 14.184, 21.251], [3.89, 4.358, 21.305], [0.569, 7.63, 21.28], [-2.482, 7.76, 21.266], [-5.754, 11.034, 21.244], [-9.019, 14.339, 21.296], [0.807, 4.511, 21.308]]}}, {"contact_face": "(10-10)", "contact_strains_percent": [3.6, -3.5], "area_angstrom2": 114.6, "formula": "Al50Sb48Si83V44", "electron_barrier_eV": 1.19, "hole_barrier_eV": 0.38, "interface_energy_J_per_m2": 1.78, "k_mesh": [4, 2, 1], "largest_force_eV_per_angstrom": 0.062, "relaxation_settled": true, "thickest_mixed_layer_angstrom": 0.0, "contact_atoms": 127, "contact_atoms_over_3.6_angstrom_from_the_semiconductors": 81, "structure_from_the_learned_potential": {"lattice_angstrom": [[8.74, 0.0, 0.0], [0.0, 13.11, 0.0], [4.251, 4.283, 39.034]], "species": ["V", "V", "V", "V", "Si", "Si", "Si", "Si", "Si", "Si", "Si", "Si", "Si", "Si", "Si", "Si", "V", "V", "V", "V", "V", "V", "V", "V", "Si", "Si", "Si", "Si", "Si", "Si", "Si", "Al", "Al", "Al", "Al", "Al", "Sb", "Al", "Al", "Sb", "Sb", "Sb", "Sb", "Sb", "Al", "Al", "Al", "Al", "Al", "Al", "Sb", "Sb", "Sb", "Sb", "Sb", "Sb", "Al", "Al", "Al", "Al", "Al", "Al", "Sb", "Sb", "Sb", "Sb", "Sb", "Sb", "Al", "Al", "Al", "Al", "Al", "Al", "Sb", "Sb", "Sb", "Sb", "Sb", "Sb", "Al", "Al", "Al", "Al", "Al", "Al", "Sb", "Sb", "Sb", "Sb", "Sb", "Sb", "Al", "Al", "Al", "Al", "Al", "Al", "Sb", "Sb", "Sb", "Sb", "Sb", "Sb", "Al", "Al", "Al", "Al", "Al", "Al", "Sb", "Sb", "Sb", "Sb", "Sb", "Sb", "Al", "Al", "Al", "Al", "Al", "Al", "Sb", "Sb", "Sb", "Sb", "Sb", "Sb", "Al", "Si", "Si", "Si", "Si", "V", "V", "V", "V", "V", "V", "V", "V", "Si", "Si", "Si", "Si", "Si", "Si", "Si", "Si", "Si", "Si", "Si", "Si", "V", "V", "V", "V", "Si", "Si", "Si", "Si", "Si", "Si", "Si", "Si", "Si", "Si", "Si", "Si", "V", "V", "V", "V", "V", "V", "V", "V", "Si", "Si", "Si", "Si", "Si", "Si", "Si", "Si", "Si", "Si", "Si", "Si", "V", "V", "V", "V", "Si", "Si", "Si", "Si", "Si", "Si", "Si", "Si", "Si", "Si", "Si", "Si", "V", "V", "V", "V", "V", "V", "V", "V", "Si", "Si", "Si", "Si", "Si", "Si", "Si", "Si", "Si", "Si", "Si", "Si"], "cartesian_positions_angstrom": [[3.429, 8.031, -15.94], [7.8, 8.028, -15.937], [3.443, 1.454, -15.902], [7.813, 1.47, -15.882], [6.667, 10.22, -15.298], [0.201, 5.867, -15.263], [0.184, 12.41, -15.236], [2.312, 3.664, -15.246], [2.282, 10.21, -15.246], [4.566, 5.832, -15.236], [6.673, 3.667, -15.223], [4.559, 12.379, -15.202], [5.634, 1.424, -14.691], [5.635, 8.04, -14.663], [1.261, 1.489, -14.615], [1.25, 8.062, -14.597], [0.132, 3.673, -14.045], [4.495, 10.164, -14.022], [2.362, 5.876, -13.984], [2.338, 12.365, -13.972], [6.735, 5.903, -13.978], [0.07, 10.233, -13.967], [6.76, 12.364, -13.943], [4.521, 3.58, -13.934], [3.477, 7.999, -13.419], [7.824, 8.053, -13.395], [3.386, 1.375, -13.336], [7.864, 1.504, -13.272], [6.54, 10.094, -12.663], [0.211, 5.657, -12.606], [4.54, 5.67, -12.602], [2.219, 3.548, -12.508], [2.303, 10.109, -12.47], [6.808, 3.783, -12.432], [4.458, 12.142, -12.363], [5.558, 1.557, -12.076], [0.329, 12.396, -12.056], [6.624, 6.517, -11.351], [2.286, 6.395, -11.31], [6.525, 8.921, -10.194], [5.608, 12.936, -10.121], [2.171, 8.782, -10.101], [2.284, 4.151, -9.876], [6.683, 4.336, -9.824], [8.707, 8.793, -8.598], [4.363, 8.82, -8.564], [4.448, 4.326, -8.409], [0.123, 4.328, -8.385], [3.638, 0.039, -8.377], [0.997, 13.072, -8.279], [4.363, 2.165, -6.886], [4.383, 6.605, -6.993], [4.346, 10.945, -6.947], [0.006, 2.096, -6.957], [0.01, 6.606, -6.979], [0.003, 10.935, -6.999], [6.555, 10.925, -5.408], [6.555, 2.185, -5.408], [6.555, 6.555, -5.408], [2.185, 10.925, -5.408], [2.185, 2.185, -5.408], [2.185, 6.555, -5.408], [6.555, 0.0, -3.863], [6.555, 4.37, -3.863], [6.555, 8.74, -3.863], [2.185, 0.0, -3.863], [2.185, 4.37, -3.863], [2.185, 8.74, -3.863], [0.0, 8.74, -2.318], [0.0, 13.11, -2.318], [0.0, 4.37, -2.318], [4.37, 8.74, -2.318], [4.37, 13.11, -2.318], [4.37, 4.37, -2.318], [0.0, 10.925, -0.772], [0.0, 2.185, -0.772], [0.0, 6.555, -0.772], [4.37, 10.925, -0.772], [4.37, 2.185, -0.772], [4.37, 6.555, -0.772], [2.185, 6.555, 0.772], [2.185, 10.925, 0.772], [2.185, 2.185, 0.772], [6.555, 6.555, 0.772], [6.555, 10.925, 0.772], [6.555, 2.185, 0.772], [2.185, 8.74, 2.318], [2.185, 0.0, 2.318], [2.185, 4.37, 2.318], [6.555, 8.74, 2.318], [6.555, 0.0, 2.318], [6.555, 4.37, 2.318], [4.37, 4.37, 3.863], [4.37, 8.74, 3.863], [4.37, 13.11, 3.863], [0.0, 4.37, 3.863], [0.0, 8.74, 3.863], [0.0, 13.11, 3.863], [4.37, 6.555, 5.408], [4.37, 10.925, 5.408], [4.37, 2.185, 5.408], [0.0, 6.555, 5.408], [0.0, 10.925, 5.408], [0.0, 2.185, 5.408], [6.554, 2.283, 6.986], [6.554, 6.492, 6.994], [6.556, 10.939, 6.837], [2.181, 2.289, 7.033], [2.183, 6.448, 7.048], [2.186, 10.933, 6.842], [6.467, 8.767, 8.32], [2.095, 8.756, 8.325], [6.593, 13.118, 8.329], [2.224, 13.108, 8.348], [6.532, 4.374, 8.766], [2.159, 4.311, 8.956], [4.251, 9.691, 9.585], [8.624, 9.665, 9.607], [0.034, 12.342, 9.625], [4.417, 12.365, 9.639], [4.486, 4.108, 10.579], [8.504, 4.109, 10.623], [0.131, 1.348, 11.532], [4.655, 1.336, 11.547], [4.546, 7.832, 11.601], [0.146, 7.816, 11.637], [6.489, 10.323, 11.69], [2.108, 10.331, 11.692], [2.098, 3.677, 11.953], [7.535, 5.659, 12.707], [3.279, 5.781, 12.751], [3.335, 12.356, 12.837], [7.712, 12.323, 12.856], [4.36, 3.558, 13.273], [8.7, 3.552, 13.312], [2.252, 1.395, 13.379], [6.617, 7.98, 13.381], [2.242, 7.999, 13.388], [6.637, 1.342, 13.416], [4.379, 10.092, 13.441], [0.012, 10.088, 13.451], [1.113, 5.752, 14.005], [5.478, 5.763, 14.035], [1.147, 12.307, 14.095], [5.509, 12.301, 14.1], [6.536, 3.561, 14.55], [2.169, 3.56, 14.636], [4.448, 1.396, 14.658], [0.08, 1.389, 14.671], [4.45, 7.948, 14.691], [0.078, 7.938, 14.693], [6.555, 10.118, 14.713], [2.185, 10.124, 14.718], [7.687, 5.752, 15.286], [3.312, 5.753, 15.295], [3.316, 12.319, 15.355], [7.686, 12.316, 15.362], [4.429, 3.586, 15.931], [2.2, 1.393, 15.944], [0.036, 3.584, 15.939], [6.567, 1.396, 15.95], [6.579, 7.928, 15.967], [2.208, 7.932, 15.968], [4.429, 10.129, 15.983], [0.057, 10.124, 15.985], [1.126, 5.754, 16.547], [1.131, 12.318, 16.6], [5.498, 5.753, 16.55], [5.5, 12.32, 16.604], [2.218, 3.572, 17.253], [2.222, 10.115, 17.293], [6.586, 3.574, 17.252], [6.592, 10.114, 17.291], [0.034, 1.412, 17.268], [0.043, 7.935, 17.286], [4.402, 1.413, 17.266], [4.413, 7.936, 17.284], [3.313, 5.754, 17.951], [3.316, 12.318, 17.966], [7.683, 5.754, 17.949], [7.687, 12.316, 17.969], [0.008, 3.575, 18.578], [0.012, 10.122, 18.6], [4.38, 3.576, 18.576], [4.382, 10.124, 18.598], [2.242, 1.396, 18.579], [2.25, 7.935, 18.596], [6.61, 1.395, 18.579], [6.621, 7.935, 18.595], [1.128, 5.752, 19.221], [1.128, 12.318, 19.226], [5.498, 5.754, 19.22], [5.498, 12.319, 19.227], [0.006, 1.393, 19.848], [0.015, 7.934, 19.866], [4.378, 1.393, 19.851], [4.385, 7.938, 19.864], [2.246, 3.579, 19.856], [2.247, 10.128, 19.863], [6.614, 3.576, 19.854], [6.618, 10.128, 19.862], [7.682, 5.754, 20.485], [7.683, 12.315, 20.486], [3.319, 5.758, 20.487], [3.313, 12.319, 20.483], [0.037, 3.567, 21.17], [0.038, 10.109, 21.17], [4.406, 3.568, 21.167], [4.41, 10.125, 21.16], [6.584, 1.4, 21.165], [6.598, 7.945, 21.175], [2.216, 1.405, 21.16], [2.222, 7.945, 21.18], [1.137, 5.753, 21.858], [1.128, 12.31, 21.854], [5.504, 5.753, 21.884], [5.497, 12.318, 21.875], [6.569, 3.564, 22.495], [6.58, 10.129, 22.484], [2.201, 3.576, 22.504], [2.2, 10.126, 22.484], [0.044, 1.39, 22.47], [0.063, 7.926, 22.504], [4.418, 1.392, 22.486], [4.431, 7.95, 22.48]]}, "structure_relaxed_in_r2scan": {"lattice_angstrom": [[8.74, 0.0, 0.0], [0.0, 13.11, 0.0], [4.223, 4.332, 39.095]], "species": ["V", "V", "V", "V", "Si", "Si", "Si", "Si", "Si", "Si", "Si", "Si", "Si", "Si", "Si", "Si", "V", "V", "V", "V", "V", "V", "V", "V", "Si", "Si", "Si", "Si", "Si", "Si", "Si", "Al", "Al", "Al", "Al", "Al", "Sb", "Al", "Al", "Sb", "Sb", "Sb", "Sb", "Sb", "Al", "Al", "Al", "Al", "Al", "Al", "Sb", "Sb", "Sb", "Sb", "Sb", "Sb", "Al", "Al", "Al", "Al", "Al", "Al", "Sb", "Sb", "Sb", "Sb", "Sb", "Sb", "Al", "Al", "Al", "Al", "Al", "Al", "Sb", "Sb", "Sb", "Sb", "Sb", "Sb", "Al", "Al", "Al", "Al", "Al", "Al", "Sb", "Sb", "Sb", "Sb", "Sb", "Sb", "Al", "Al", "Al", "Al", "Al", "Al", "Sb", "Sb", "Sb", "Sb", "Sb", "Sb", "Al", "Al", "Al", "Al", "Al", "Al", "Sb", "Sb", "Sb", "Sb", "Sb", "Sb", "Al", "Al", "Al", "Al", "Al", "Al", "Sb", "Sb", "Sb", "Sb", "Sb", "Sb", "Al", "Si", "Si", "Si", "Si", "V", "V", "V", "V", "V", "V", "V", "V", "Si", "Si", "Si", "Si", "Si", "Si", "Si", "Si", "Si", "Si", "Si", "Si", "V", "V", "V", "V", "Si", "Si", "Si", "Si", "Si", "Si", "Si", "Si", "Si", "Si", "Si", "Si", "V", "V", "V", "V", "V", "V", "V", "V", "Si", "Si", "Si", "Si", "Si", "Si", "Si", "Si", "Si", "Si", "Si", "Si", "V", "V", "V", "V", "Si", "Si", "Si", "Si", "Si", "Si", "Si", "Si", "Si", "Si", "Si", "Si", "V", "V", "V", "V", "V", "V", "V", "V", "Si", "Si", "Si", "Si", "Si", "Si", "Si", "Si", "Si", "Si", "Si", "Si"], "cartesian_positions_angstrom": [[3.45, 7.976, -15.983], [7.823, 7.985, -15.966], [3.46, 1.411, -15.934], [7.822, 1.405, -15.881], [6.694, 10.161, -15.286], [0.234, 5.83, -15.274], [0.215, 12.346, -15.236], [2.331, 3.609, -15.241], [2.315, 10.15, -15.23], [4.591, 5.807, -15.257], [6.689, 3.618, -15.206], [4.574, 12.328, -15.205], [5.63, 1.372, -14.695], [5.646, 7.988, -14.692], [1.28, 1.432, -14.614], [1.265, 8.01, -14.638], [0.143, 3.622, -14.073], [4.525, 10.11, -14.037], [2.42, 5.838, -14.029], [2.368, 12.324, -14.011], [6.781, 5.868, -14.0], [0.085, 10.165, -13.982], [6.784, 12.341, -13.982], [4.518, 3.548, -13.955], [3.476, 7.956, -13.418], [7.825, 7.989, -13.371], [3.397, 1.343, -13.36], [7.87, 1.468, -13.272], [6.566, 10.068, -12.681], [0.247, 5.673, -12.696], [4.508, 5.715, -12.65], [2.176, 3.494, -12.52], [2.321, 10.086, -12.465], [6.83, 3.794, -12.433], [4.423, 12.149, -12.356], [5.554, 1.587, -12.089], [0.35, 12.362, -12.091], [6.466, 6.561, -11.369], [2.194, 6.437, -11.328], [6.536, 8.958, -10.189], [5.682, 12.946, -10.147], [2.187, 8.808, -10.097], [2.276, 4.168, -9.915], [6.668, 4.371, -9.841], [8.725, 8.791, -8.591], [4.376, 8.827, -8.55], [4.434, 4.339, -8.409], [0.125, 4.356, -8.397], [3.674, 0.052, -8.434], [1.034, 13.092, -8.248], [4.36, 2.162, -6.899], [4.382, 6.608, -6.985], [4.346, 10.972, -6.952], [0.0, 2.119, -6.968], [0.009, 6.612, -6.972], [0.001, 10.948, -7.003], [6.555, 10.925, -5.408], [6.555, 2.185, -5.408], [6.555, 6.555, -5.408], [2.185, 10.925, -5.408], [2.185, 2.185, -5.408], [2.185, 6.555, -5.408], [6.555, 0.0, -3.863], [6.555, 4.37, -3.863], [6.555, 8.74, -3.863], [2.185, 0.0, -3.863], [2.185, 4.37, -3.863], [2.185, 8.74, -3.863], [0.0, 8.74, -2.318], [0.0, 13.11, -2.318], [0.0, 4.37, -2.318], [4.37, 8.74, -2.318], [4.37, 13.11, -2.318], [4.37, 4.37, -2.318], [0.0, 10.925, -0.772], [0.0, 2.185, -0.772], [0.0, 6.555, -0.772], [4.37, 10.925, -0.772], [4.37, 2.185, -0.772], [4.37, 6.555, -0.772], [2.185, 6.555, 0.772], [2.185, 10.925, 0.772], [2.185, 2.185, 0.772], [6.555, 6.555, 0.772], [6.555, 10.925, 0.772], [6.555, 2.185, 0.772], [2.185, 8.74, 2.318], [2.185, 0.0, 2.318], [2.185, 4.37, 2.318], [6.555, 8.74, 2.318], [6.555, 0.0, 2.318], [6.555, 4.37, 2.318], [4.37, 4.37, 3.863], [4.37, 8.74, 3.863], [4.37, 13.11, 3.863], [0.0, 4.37, 3.863], [0.0, 8.74, 3.863], [0.0, 13.11, 3.863], [4.37, 6.555, 5.408], [4.37, 10.925, 5.408], [4.37, 2.185, 5.408], [0.0, 6.555, 5.408], [0.0, 10.925, 5.408], [0.0, 2.185, 5.408], [6.562, 2.278, 7.011], [6.555, 6.494, 6.996], [6.555, 10.953, 6.845], [2.188, 2.288, 7.033], [2.188, 6.495, 7.013], [2.187, 10.949, 6.844], [6.425, 8.785, 8.333], [2.065, 8.782, 8.34], [6.571, 13.109, 8.377], [2.2, 13.108, 8.374], [6.627, 4.409, 8.786], [2.249, 4.387, 8.896], [4.2, 9.649, 9.692], [8.578, 9.624, 9.678], [0.018, 12.318, 9.681], [4.379, 12.353, 9.698], [4.553, 4.598, 10.591], [8.677, 4.622, 10.62], [0.122, 1.277, 11.575], [4.598, 1.351, 11.566], [4.647, 7.503, 11.429], [0.211, 7.539, 11.495], [6.462, 10.265, 11.707], [2.101, 10.275, 11.715], [2.117, 3.584, 11.901], [7.502, 5.64, 12.776], [3.237, 5.71, 12.797], [3.345, 12.326, 12.797], [7.687, 12.289, 12.826], [4.372, 3.526, 13.294], [8.674, 3.501, 13.28], [2.264, 1.38, 13.405], [6.615, 7.944, 13.363], [2.245, 7.968, 13.37], [6.64, 1.344, 13.435], [4.363, 10.074, 13.429], [-0.006, 10.047, 13.426], [1.08, 5.739, 14.032], [5.461, 5.749, 14.082], [1.123, 12.28, 14.053], [5.496, 12.28, 14.063], [6.542, 3.555, 14.558], [2.154, 3.547, 14.609], [4.455, 1.379, 14.67], [0.09, 1.363, 14.678], [4.433, 7.933, 14.648], [0.067, 7.92, 14.654], [6.539, 10.114, 14.684], [2.167, 10.124, 14.689], [7.674, 5.744, 15.346], [3.299, 5.729, 15.327], [3.3, 12.314, 15.337], [7.672, 12.303, 15.355], [4.413, 3.558, 15.947], [2.213, 1.394, 15.958], [0.026, 3.556, 15.944], [6.58, 1.396, 15.956], [6.569, 7.929, 15.959], [2.202, 7.932, 15.959], [4.406, 10.101, 15.974], [0.037, 10.096, 15.973], [1.115, 5.745, 16.582], [1.123, 12.302, 16.596], [5.483, 5.747, 16.593], [5.493, 12.308, 16.6], [2.21, 3.574, 17.27], [2.207, 10.112, 17.291], [6.577, 3.581, 17.271], [6.576, 10.113, 17.29], [0.036, 1.389, 17.275], [0.029, 7.918, 17.288], [4.401, 1.396, 17.276], [4.399, 7.925, 17.286], [3.302, 5.749, 17.976], [3.306, 12.309, 17.966], [7.674, 5.749, 17.98], [7.676, 12.308, 17.972], [0.005, 3.564, 18.593], [0.009, 10.111, 18.597], [4.377, 3.567, 18.59], [4.376, 10.115, 18.595], [2.236, 1.393, 18.593], [2.233, 7.937, 18.601], [6.606, 1.399, 18.592], [6.603, 7.936, 18.601], [1.118, 5.748, 19.244], [1.122, 12.309, 19.233], [5.487, 5.749, 19.248], [5.492, 12.312, 19.238], [0.012, 1.39, 19.886], [0.009, 7.939, 19.896], [4.381, 1.392, 19.883], [4.377, 7.942, 19.895], [2.231, 3.563, 19.889], [2.233, 10.118, 19.885], [6.601, 3.559, 19.894], [6.603, 10.117, 19.883], [7.673, 5.748, 20.522], [7.677, 12.306, 20.504], [3.305, 5.755, 20.525], [3.305, 12.31, 20.501], [0.03, 3.568, 21.209], [0.035, 10.107, 21.199], [4.397, 3.566, 21.209], [4.402, 10.126, 21.19], [6.582, 1.384, 21.2], [6.581, 7.938, 21.207], [2.217, 1.387, 21.199], [2.21, 7.946, 21.213], [1.123, 5.759, 21.888], [1.119, 12.303, 21.873], [5.488, 5.753, 21.919], [5.49, 12.312, 21.887], [6.57, 3.556, 22.533], [6.577, 10.116, 22.51], [2.201, 3.56, 22.533], [2.204, 10.123, 22.523], [0.038, 1.391, 22.521], [0.047, 7.942, 22.549], [4.413, 1.398, 22.529], [4.409, 7.956, 22.524]]}}], "notes_on_the_results": {"notes": ["the chemical potentials given are in the middle of the range that the two crystals allow; the search could add or remove atoms at those, as if from a reservoir, and the interface energy includes what that gained; had the two crystals been their only source, with pure elements left over, the same cells would give about 2.0 J/m², or less if those elements reacted in turn"]}, "run_times": ["structure search with the learned potential PET-MAD, 3 runs (205 to 229 atoms): 827 to 960 s each on 16 vCPUs (AMD EPYC, Intel Xeon).", "r²SCAN relaxation in our DFT code, 3 runs (205 to 229 atoms): 419 to 428 s each on 16 vCPUs (AMD EPYC, Intel Xeon).", "r²SCAN single point in our DFT code (229 atoms): 206 s on 60 vCPUs (AMD EPYC).", "r²SCAN single point in our DFT code (205 atoms): 200 s on 16 vCPUs (Intel Xeon).", "r²SCAN single point in our DFT code (225 atoms): 104 s on 60 vCPUs (AMD EPYC)."]}